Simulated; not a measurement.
{"formula": "Ba4Nb2O9", "space_group": "P-3m1", "property": "surface energy and band edges", "of": {"face": "(0 1 -1 1)", "terminations": ["half a plane of BaO, with BaO at 0.34 Å and 2 O at 1.97 Å beneath it as cut", "half a plane of BaO, with BaO at 0.34 Å and 2 O at 1.97 Å beneath it as cut"]}, "method": {"name": "r²SCAN on a slab", "program": "dft"}, "notes": ["The cut leaves half of one plane on each side, and a face that ends in a whole plane can have very different values.", "The cut breaks 22.4 Ba–O (2.60 to 2.98 Å) and 1.7 Nb–O (2.18 Å) bonds per nm², for the two new faces together.", "The slab's two sides end in the same planes, but their atoms may lie differently, so its energy and stress are their means, and any pair of numbers has one for each.", "The slab is bare and stoichiometric. A learned potential (PET-OMat) chose its cut and starting positions, from which r²SCAN relaxed it, with its middle held.", "The remaining notes are on the crystal's structure and ground state.", "In a wide-gap oxide of Ti, V, Nb, Ta, Mo or W, the gap in r²SCAN is typically 0 to 15% below the measured edge of absorption, by our tests."], "caution": "Some of these results are doubtful; see the notes after them.", "structure": {"cell": {"a": 5.941, "c": 8.32}, "sites": [["Ba", "1a", 0, 0, 0], ["Ba", "1b", 0, 0, 0.5], ["Ba", "2d", "1/3", "2/3", 0.2539], ["Nb", "2d", "1/3", "2/3", 0.8375], ["O", "3e", 0.5, 0, 0], ["O", "6i", 0.1747, 0.8253, 0.7251]], "relaxed_in": "r²SCAN", "starting_structure": "a calculated one from the Materials Project", "slab": {"atoms": 90, "thickness_A": 13.1, "surface_cell": {"a": 10.22, "b": 11.88, "gamma": 73.1}}}, "values": {"mean_surface_energy_J_per_m2": null, "ionisation_energy_eV": null, "electron_affinity_eV": null}, "ground_state": {"method": "r²SCAN", "program": "dft", "energy_above_hull_meV_per_atom": 26, "magnetic_order": "none"}, "notes_on_the_results": {"notes": ["More than 3.5 Å below the face, neighbouring atoms move 1.7 Å against each other as the slab relaxes, so it may no longer be a piece of this crystal. So its figures are unreliable, and none is given as a value.", "The remaining notes are on the crystal's structure and ground state.", "The crystal lies 26 meV per atom above another structure of this formula, one from the Materials Project in space group P6_3/m."], "on_the_method": {"known_error": "None applies, since it gives no value."}}, "run_times": {"this_property": ["The learned potential PET-OMat, first guess at the structure, which DFT may not use (15 atoms): 9 s on 4 vCPUs (AMD EPYC).", "The learned potential PET-OMat, screening and relaxations of candidate slabs, 2 runs (at most 128 atoms): 6.1 min (1 face) and 12 min (12 faces) on 16 vCPUs (AMD EPYC).", "r²SCAN relaxation in a fixed cell, 3 runs (cell with vacuum): from 51 s (60 atoms, 6 k-points, 7 steps) to 2.7 min (90 atoms, 6 k-points, 8 steps) on 16 vCPUs (Intel Xeon), summing to 5.5 min.", "r²SCAN single point, 5 runs (cell with vacuum): from 23 s (60 atoms, 3 k-points) to 1.7 min (150 atoms, 4 k-points) on 16 vCPUs (Intel Xeon), summing to 4.7 min.", "r²SCAN single point, 2 runs: 10 s (15 atoms, 64 k-points) and 26 s (30 atoms, 24 k-points) on 4 vCPUs (Intel Xeon).", "r²SCAN single point with band energies (90 atoms, 8 k-points, bands at 18 k-points, cell with vacuum): 3.5 min on 16 vCPUs (Intel Xeon).", "r²SCAN single point with band energies (15 atoms, 36 k-points, bands at 1 k-point): 5 s on 4 vCPUs (Intel Xeon).", "HSE06 single point with band energies (15 atoms, 36 k-points, bands at 4 k-points): 19 s on 16 vCPUs (AMD EPYC).", "HSE06 single point (60 atoms, 3 k-points, cell with vacuum): 2.3 min on 16 vCPUs (Intel Xeon).", "Together these used 9.3 vCPU-hours.", "These runs were for 2 cuts of its faces together."]}}